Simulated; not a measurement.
{"formula": "Cs6CdBr8", "space_group": "Fm-3m", "property": "Bader charges", "method": {"name": "r²SCAN+rVV10, with Bader's analysis of the density", "program": "our DFT code", "known_error": "In our tests on over 100 crystals, our DFT code's and VASP's mean charges of an element differed by 0.01 e in the median, and by about 0.3 e at most, in perchlorates, where our DFT code's match a calculation with all the electrons."}, "notes": ["Sites are numbered by element in the order of the structure's list, and are given only where an element's atoms differ by 0.05 e or more.", "A Bader charge is not an oxidation state: in a salt it's usually smaller, and in an alloy it also counts how the atoms share the space.", "Our own script averages the atoms' charges, and gives any maximum of the density on a bond between two like atoms of a non-metal or metalloid to those atoms.", "The remaining notes are on the crystal's structure and ground state.", "The gap of a halide in r²SCAN+rVV10 is typically 25 to 35% too narrow, by our tests."], "caution": "The crystal's structure or ground state is in some doubt; see the notes after the results.", "structure": {"cell": {"a": 14.176}, "sites": [["Cs", "24d", 0, 0.25, 0.25], ["Cd", "4a", 0, 0, 0], ["Br", "8c", 0.25, 0.25, 0.25], ["Br", "24e", 0.1997, 0, 0]], "relaxed_in": "r²SCAN+rVV10", "starting_structure": "a calculated one, made by putting other elements into a structure from the Materials Project or the Crystallography Open Database and relaxing it with the learned potential PET-OMat"}, "values": {"mean_charges_e": {"Cs": 0.84, "Cd": 1.11, "Br": -0.77}, "charges_of_unlike_sites_e": {"Br1": -0.83, "Br2": -0.75}, "mean_basin_volumes_Å3": {"Cs": 39.9, "Cd": 17.7, "Br": 44.2}}, "ground_state": {"method": "r²SCAN+rVV10", "program": "our DFT code", "energy_above_hull_meV_per_atom": 66, "magnetic_order": "none"}, "notes_on_the_results": {"notes": ["The basins leave out 14% of the cell, where the density is under 0.001 electrons per bohr³.", "The remaining notes are on the crystal's structure and ground state.", "Another structure of this formula, one from Alexandria in space group R-3, lies 23 meV per atom below the crystal."]}, "run_times": {"this_property": ["Our DFT code, r²SCAN+rVV10 single point with Bader charges (15 atoms, 4×4×4 k-mesh): 31 s on 4 vCPUs (Intel Xeon)."]}}